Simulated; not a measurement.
{"material": "amorphous Si₉₁Mg₉ oxynitride with 41% N", "family": "silicate glasses and oxynitrides", "design": {"base": "Si", "second": "Mg", "second_percent": 9, "third": null, "third_percent": 0, "fourth": null, "fourth_percent": 0, "nitrogen": 41}, "nominal_atomic_percent": {"Mg": 3.48, "N": 25.14, "O": 36.18, "Si": 35.2}, "method": "One cell of this glass, which learned potentials quenched from the melt and DFT then relaxed. One cell's values scatter about the glass's. Springs kept the hot anions from pairing. So fast a quench leaves more disorder than a real glass has, and the composition may really crystallise or unmix. VASP then calculated the cells in r²SCAN+rVV10 at one k-point, without spin. A cell counts as relaxed if no force is over 0.15 eV/Å. A learned potential proposes how the ions follow a strain or a field, and directions in which it slides are pinned. That can leave one cell's modulus a fifth too high. The moduli are Voigt's averages, an upper bound. Neighbours are counted within 1.32 times the cation's usual distance to its three nearest anions, and their means are over the cations. The mean bond length averages each kind of bond's median. The formation energy is from the elements' crystals and molecules, whose runs had their own cutoff and k-meshes, with no correction. The electrons' responses are plain r²SCAN's. The spectrum is of independent electrons on a finer mesh, with the empty bands raised by HSE06's shift. Tauc's line is fitted where α is 30,000 to 200,000 per cm, and no gap is given where it ends well below the cells' lowest transitions. The index is at 633 nm, from ε∞ in a finite field, with that spectrum's dispersion.", "check_against_measurements": {"summary": "Against measurements on dense films and bulk glasses of oxides and oxynitrides, this method's mean error, and its root-mean-square error in a change, were: density 1% low and 5% (45 cases); Young's modulus 18% low and 21% (29 cases); index 1% high and 3% (34 cases); dielectric constant κ 3% low and 37% (76 cases); Tauc gap 13% low and 23% (31 cases, and 1 with no value). Over amorphous materials of all sorts, they were 1% high and 2% for 50 bond lengths, and 1% high and 13% for 53 coordination numbers. No formation energy or thermal conductivity was compared.", "properties": {"density": {"bar": "met", "least_change_taken_as_resolved": "12%"}, "Young's modulus": {"bar": "missed, with an error in a change of 21% (23% among films), against a bar of 11% and 64% for predicting no change", "least_change_taken_as_resolved": "26%"}, "refractive index": {"bar": "missed, with an error in a change of 4.1% among films, against a bar of 3.5% and 19% for predicting no change", "least_change_taken_as_resolved": "7%"}, "dielectric constant κ": {"bar": "missed, with an error in a change of 37% (45% among films), against a bar of 15% and 90% for predicting no change", "least_change_taken_as_resolved": "45%"}, "Tauc gap": {"bar": "missed, with an error in a change of 23%, against a bar of 9% and 39% for predicting no change", "least_change_taken_as_resolved": "26%"}, "mean bond length": {"bar": "missed, with an error in a change of 2.7% among films, against a bar of 2% and 22% for predicting no change", "least_change_taken_as_resolved": "4%"}, "mean coordination number": {"bar": "missed, with an error in a change of 13% (15% among films), against a bar of 10% and 69% for predicting no change", "least_change_taken_as_resolved": "17%"}}}, "atoms_in_the_cell": {"Mg": 4, "N": 26, "O": 37, "Si": 36}, "density_g_per_cm3": 2.489, "youngs_modulus_gpa": 110.88, "mean_coordination": 3.95, "mean_bond_length_angstrom": 1.709, "formation_energy_ev_per_atom": -2.068, "bulk_modulus_gpa": 64.695, "shear_modulus_gpa": 45.654, "failures": [], "structure_from_the_learned_potential": {"cubic_cell_side_angstrom": 11.154, "positions_angstrom": {"Mg": [[3.31, 0.936, 7.954], [3.862, 8.804, 7.557], [8.073, 5.508, 2.587], [7.551, 8.455, 0.553]], "N": [[1.971, 2.167, 4.218], [7.052, 6.508, 7.027], [4.167, 10.442, 8.652], [6.277, 0.411, 10.394], [7.346, 0.88, 1.927], [4.72, 2.263, 6.94], [10.798, 2.421, 8.843], [6.541, 2.741, 0.714], [10.617, 9.228, 4.124], [2.762, 2.82, 8.797], [6.836, 6.188, 4.102], [7.001, 9.473, 8.49], [6.941, 0.848, 7.837], [5.088, 7.431, 8.226], [9.606, 1.894, 0.321], [3.722, 10.016, 3.533], [9.397, 0.093, 9.094], [1.759, 8.114, 5.223], [5.438, 2.895, 9.473], [8.789, 10.417, 6.394], [8.428, 9.459, 2.074], [0.462, 2.287, 1.714], [8.944, 3.694, 2.051], [1.921, 8.144, 2.74], [0.95, 2.851, 6.806], [8.963, 0.119, 3.834]], "O": [[9.898, 1.598, 6.097], [3.137, 2.966, 1.904], [2.62, 5.51, 1.929], [5.485, 9.049, 10.708], [0.528, 6.91, 10.318], [1.788, 7.728, 7.917], [7.598, 7.376, 9.731], [8.066, 2.497, 9.474], [4.783, 4.731, 3.141], [0.488, 0.396, 10.586], [10.817, 10.746, 1.779], [9.077, 5.475, 5.282], [4.027, 7.129, 3.579], [8.506, 7.995, 5.316], [0.795, 4.8, 9.0], [11.082, 4.569, 0.394], [5.173, 0.056, 5.781], [4.664, 5.905, 5.702], [7.279, 1.518, 5.397], [8.125, 6.549, 0.894], [6.888, 4.964, 10.337], [0.61, 0.232, 7.787], [0.095, 4.155, 4.581], [4.094, 7.464, 1.038], [0.345, 6.093, 6.345], [6.376, 10.078, 3.781], [4.76, 0.595, 1.656], [4.594, 4.86, 7.972], [0.361, 9.286, 9.422], [9.452, 5.526, 9.841], [10.977, 6.601, 3.812], [10.698, 8.526, 6.729], [3.256, 9.896, 0.741], [4.61, 4.576, 0.457], [2.186, 0.561, 2.082], [4.34, 8.82, 5.483], [2.818, 8.197, 10.084]], "Si": [[11.087, 10.816, 9.213], [9.818, 10.087, 2.879], [9.626, 9.102, 5.628], [3.94, 8.679, 11.126], [3.824, 4.395, 1.854], [1.213, 3.313, 8.495], [0.882, 7.615, 6.576], [5.019, 10.127, 4.645], [1.942, 2.086, 2.575], [6.745, 7.759, 8.314], [11.035, 5.43, 10.168], [11.04, 0.896, 0.869], [5.617, 10.233, 9.415], [5.191, 5.937, 4.173], [8.068, 2.367, 1.42], [10.661, 5.58, 5.044], [8.088, 10.692, 7.965], [5.302, 6.096, 7.217], [5.991, 1.308, 6.466], [3.134, 8.526, 4.246], [3.494, 10.808, 2.033], [1.097, 3.056, 5.181], [6.053, 1.061, 0.82], [7.795, 6.54, 5.475], [0.656, 8.021, 3.847], [10.384, 3.354, 1.213], [10.985, 1.654, 7.3], [8.698, 0.689, 5.398], [6.632, 1.706, 9.276], [1.351, 8.022, 9.495], [5.826, 3.854, 10.809], [7.604, 10.702, 2.912], [9.475, 1.772, 9.709], [4.319, 3.282, 8.218], [8.061, 6.017, 10.514], [3.025, 7.04, 2.17]]}}, "structure_relaxed_by_dft": {"cubic_cell_side_angstrom": 11.126, "positions_angstrom": {"Mg": [[3.318, 0.924, 7.976], [3.866, 8.79, 7.532], [8.037, 5.482, 2.578], [7.522, 8.432, 0.541]], "N": [[2.008, 2.146, 4.227], [7.025, 6.485, 7.013], [4.155, 10.398, 8.669], [6.272, 0.422, 10.366], [7.304, 0.897, 1.934], [4.698, 2.248, 6.919], [10.769, 2.426, 8.815], [6.522, 2.754, 0.706], [10.579, 9.206, 4.114], [2.752, 2.797, 8.787], [6.817, 6.178, 4.088], [6.986, 9.454, 8.459], [6.943, 0.863, 7.809], [5.068, 7.412, 8.225], [9.587, 1.888, 0.334], [3.704, 9.993, 3.522], [9.378, 0.098, 9.078], [1.744, 8.095, 5.214], [5.425, 2.896, 9.437], [8.765, 10.403, 6.367], [8.408, 9.449, 2.05], [0.461, 2.282, 1.736], [8.914, 3.681, 2.066], [1.911, 8.12, 2.734], [0.947, 2.87, 6.789], [8.94, 0.127, 3.811]], "O": [[9.885, 1.605, 6.059], [3.144, 2.942, 1.896], [2.592, 5.49, 1.912], [5.507, 9.023, 10.707], [0.506, 6.906, 10.317], [1.78, 7.693, 7.909], [7.602, 7.375, 9.703], [8.057, 2.511, 9.454], [4.762, 4.727, 3.118], [0.506, 0.42, 10.554], [10.804, 10.702, 1.761], [9.048, 5.441, 5.275], [4.009, 7.107, 3.572], [8.481, 7.969, 5.311], [0.806, 4.799, 8.993], [11.051, 4.565, 0.415], [5.187, 0.033, 5.777], [4.643, 5.881, 5.686], [7.258, 1.531, 5.369], [8.107, 6.528, 0.896], [6.851, 4.978, 10.294], [0.602, 0.233, 7.752], [0.107, 4.137, 4.541], [4.112, 7.436, 1.05], [0.344, 6.061, 6.33], [6.352, 10.043, 3.751], [4.735, 0.583, 1.638], [4.553, 4.851, 7.951], [0.381, 9.273, 9.405], [9.428, 5.496, 9.814], [10.938, 6.58, 3.8], [10.664, 8.5, 6.719], [3.241, 9.846, 0.735], [4.578, 4.575, 0.431], [2.16, 0.553, 2.058], [4.326, 8.792, 5.471], [2.823, 8.134, 10.074]], "Si": [[11.068, 10.798, 9.192], [9.793, 10.062, 2.862], [9.598, 9.082, 5.61], [3.953, 8.641, 11.095], [3.802, 4.382, 1.834], [1.211, 3.308, 8.482], [0.876, 7.587, 6.566], [5.001, 10.097, 4.628], [1.945, 2.076, 2.579], [6.726, 7.739, 8.293], [11.009, 5.418, 10.158], [11.037, 0.894, 0.877], [5.618, 10.208, 9.41], [5.175, 5.928, 4.159], [8.043, 2.364, 1.422], [10.629, 5.551, 5.028], [8.075, 10.671, 7.943], [5.277, 6.081, 7.206], [5.978, 1.309, 6.442], [3.113, 8.505, 4.238], [3.47, 10.772, 2.019], [1.11, 3.047, 5.164], [6.026, 1.074, 0.819], [7.771, 6.513, 5.464], [0.643, 8.001, 3.835], [10.358, 3.347, 1.236], [10.96, 1.665, 7.27], [8.677, 0.701, 5.368], [6.626, 1.718, 9.246], [1.355, 7.996, 9.485], [5.802, 3.858, 10.766], [7.578, 10.678, 2.894], [9.459, 1.775, 9.693], [4.293, 3.272, 8.193], [8.043, 6.006, 10.482], [3.011, 7.018, 2.157]]}}, "run_times": ["melt and quench on the learned potential PET-MAD-S 1.6 (with VASP's single points, to correct its pressure), 6 runs (96 to 103 atoms): 7,192 to 8,118 s each on 4 vCPUs (AMD EPYC).", "r²SCAN+rVV10 relaxation in VASP, 6 runs (96 to 103 atoms): 232 to 325 s each on 16 vCPUs (AMD EPYC, Intel Xeon).", "r²SCAN response to a field in VASP, 4 runs (96 to 103 atoms): 570 to 1,436 s each on 16 vCPUs (AMD EPYC, Intel Xeon).", "r²SCAN response to a field in VASP (again, by damped steps, as the Born charges had missed their sum rule) (103 atoms): 1,946 s on 16 vCPUs (AMD EPYC).", "r²SCAN+rVV10 force constants in VASP, 4 runs (96 to 103 atoms): 474 to 603 s each on 16 vCPUs (AMD EPYC).", "r²SCAN+rVV10 elastic constants in VASP, 6 runs (96 to 103 atoms): 573 to 889 s each on 16 vCPUs (AMD EPYC, Intel Xeon).", "HSE06 levels in VASP, 4 runs (96 to 103 atoms): 92 to 165 s each on 16 vCPUs (AMD EPYC, Intel Xeon).", "r²SCAN optical spectrum in VASP, 4 runs (96 to 103 atoms): 369 to 601 s each on 16 vCPUs (AMD EPYC, Intel Xeon)."]}